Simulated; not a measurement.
{"formula": "MnRuIrSn", "space_group": "F-43m", "property": "optical response and colour of a metal", "method": {"name": "r²SCAN", "program": "dft", "known_error": "In our tests on 21 metals, its reflectance near 633 nm missed the measured one by 4 percentage points in the median, but by 19 to 28 in copper, TiN and AuAl₂, and in an earlier test by 38 in VN."}, "notes": ["The spectrum is that of independent particles, without local fields or spin–orbit coupling. The free electrons' damping isn't calculated, but taken as 0.1 eV. The transitions between bands are smeared by 0.1 eV, and their lifetimes, which would smooth peaks and dips, are left out.", "A reflectance is a flat surface's at normal incidence, and the colour is that of its mirror reflection in daylight. They and ε are means over polarisations. The film is free-standing and has that mean ε, and the sunlight is AM1.5G. The sphere is far smaller than the wavelength, and a value for a range is a mean over photon energy. The dip is the lowest clear local minimum from 390 to 750 nm, and its place is only rough.", "These are the figures of the magnetic order that is given, and can change much with that order. The plasma energy and colour can be far off if the moments are false. Its magnetic order, with its orbitals, has less symmetry than the structure, and so adds to any difference between polarisations. Domains, or warmth, would average that part out.", "The lowest plasmon is taken as the first energy at which ε₁ rises through zero with an ε₂ under 2, or under 5 if that zero is sharp. The strongest peak of energy loss can lie far higher. Over 8 eV ε₁ often grazes zero, so the plasmon can be many eV wide, and another zero could have counted. Its energy hasn't been tested against measurement.", "The remaining notes are on the crystal's structure and ground state.", "r²SCAN can give a metal moments that are too large, or that the real one lacks, and can choose the wrong order."], "caution": "The crystal's structure or ground state is in some doubt; see the notes after the results.", "structure": {"cell": {"a": 6.249}, "sites": [["Mn", "4a", 0, 0, 0], ["Ru", "4c", 0.25, 0.25, 0.25], ["Ir", "4d", 0.75, 0.75, 0.75], ["Sn", "4b", 0.5, 0.5, 0.5]], "relaxed_in": "r²SCAN", "starting_structure": "a calculated one from the Alexandria database"}, "values": {"unscreened_plasma_energy_of_free_electrons_eV": 4.1, "polarisation_of_plasmon_and_onset": "in the direction in which the crystal conducts best", "lowest_plasmon_eV": 20.84, "interband_onset_eV": null, "reflectance_percent": {"450 nm": 47, "550 nm": 45, "633 nm": 46, "650 nm": 48}, "permittivity_at_633_nm": {"ε1": 6.5, "ε2": 17}, "dip_in_reflectance": {"wavelength_nm": 600, "reflectance_percent": 43}, "interband_ε2": {"0.5 eV": 20, "0.75 eV": 15, "1 eV": 19, "1.25 eV": 17, "1.5 eV": 17, "2 eV": 15, "3 eV": 18, "5 eV": 8.2}, "colour_CIELAB": {"L*": 73, "a*": 0, "b*": -2, "C*": 2}, "sunlight_absorbed_by_an_opaque_piece_percent": 50, "daylight_through_a_10_nm_film_percent": 26, "width_of_hyperbolic_range_eV": null, "absorption_of_a_small_sphere_in_water_um2_per_um3": {"400 to 700 nm": 10, "700 to 1350 nm": 5.3}, "mean_interband_ε2_from_800_to_2500_nm": 17}, "ground_state": {"method": "r²SCAN", "program": "dft", "energy_above_hull_meV_per_atom": 14, "magnetic_order": "antiferromagnetic"}, "notes_on_the_results": {"notes": ["The free electrons' plasma energy is 4.10 eV (4.4 at 36° from a, 4.4 at 42° from b and 3.3 at 55° from b). The plasmon is given for light polarised in the direction in which the crystal conducts best. That polarisation's ε₁ first rises through zero at 0.91 eV, but with an ε₂ of 21 that is too damped to count as a plasmon. The lowest zero that is sharp, or has little loss, is the plasmon at 20.84 eV.", "Up to 8 eV, the mean ε₂ of the transitions between bands has local peaks of 20 at 1.8 eV, 21 at 3.4 eV and 12 at 5.6 eV. For light polarised in the direction in which the crystal conducts best, the ε₂ of the transitions between bands is already over 1 at 0.3 eV, the lowest energy that is looked at, so no onset is given. A clear window, in which it stays under 1 just above the plasmon, is looked for only where the plasmon lies under 5 eV.", "Between 0.5 and 5 eV, a small sphere of it in water absorbs with its most prominent peak at 4.72 eV, where its cross-section for each volume is 59 μm² per μm³ and ε is −1.9 + 8.2i for the polarisation that absorbs most. The sphere's plasmon needs ε₁ near −3.5 and a small ε₂.", "From 4.89 eV to 5.17 eV, ε₁ is negative for one polarisation and positive for another, and that is the widest of several such stretches. But to count as hyperbolic it has to be larger in size than ε₂ in both, and no such range is 0.05 eV wide. Within that stretch it comes nearest at 5.04 eV, where ε is −0.26 + 8.4i at 55° from a and 0.28 + 8.0i at 45° from c.", "The order of its spins splits polarisations that the structure makes alike, so its contrast between polarisations and any hyperbolic range may owe something to that order, and aren't given as values.", "The remaining notes are on the crystal's structure and ground state.", "In its magnetic order, a distortion shifts atoms by up to 0.01 Å, which is averaged out in the structure that is given."]}, "run_times": {"this_property": ["r²SCAN single point with independent-particle optics (8 atoms, 1,728 k-points, 131 bands, k·p interpolation between the k-points, spin-polarised): 2.5 min on 16 vCPUs (Intel Xeon)."]}}